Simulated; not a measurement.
{"formula": "Ta3Sb(PO4)6", "space_group": "R3", "property": "effective masses", "method": {"name": "r²SCAN without spin–orbit coupling or phonons, as the bare bands' conductivity masses, averaged over each edge's carriers at 300 K", "program": "The DFT code and BoltzTraP2 26.3.1"}, "notes": ["A carrier's mass is the harmonic mean over directions.", "The distance to the next band is the least at one k-point, among the states within 0.1 eV of the edge.", "A density-of-states mass gives the effective density of states at 300 K, and can lie under the conductivity mass where a band isn't parabolic.", "Spin–orbit coupling on its heavy atoms can change the masses markedly.", "Coordinates of k are in the reciprocal axes of the conventional cell.", "The remaining notes are on the crystal's structure and ground state.", "The gap in r²SCAN is typically 20 to 30% too narrow, by our tests."], "caution": "Some of these results are doubtful; see the notes after them.", "structure": {"cell": {"a": 8.726, "c": 22.379}, "sites": [["Ta", "3a", 0, 0, 0], ["Ta", "3a", 0, 0, 0.2175], ["Ta", "3a", 0, 0, 0.4986], ["Sb", "3a", 0, 0, 0.7191], ["P", "9b", 0.0006, 0.7153, 0.6074], ["P", "9b", 0.0235, 0.2802, 0.1077], ["O", "9b", 0.0204, 0.8249, 0.5507], ["O", "9b", 0.0458, 0.1951, 0.1646], ["O", "9b", 0.0753, 0.2074, 0.0529], ["O", "9b", 0.075, 0.494, 0.4365], ["O", "9b", 0.1501, 0.6848, 0.9294], ["O", "9b", 0.164, 0.4785, 0.1138], ["O", "9b", 0.1738, 0.7316, 0.3259], ["O", "9b", 0.1825, 0.729, 0.619]], "relaxed_in": "r²SCAN", "starting_structure": "a calculated one from the Materials Project"}, "values": {"electron_mass_mₑ": 6.0, "electron_masses_by_direction_mₑ": {"in the ab plane": 5.1, "along c": 9.4}, "electron_density_of_states_mass_mₑ": 4.9, "effective_density_of_conduction_states_at_300_K_per_cm3": 2.7e+20, "conduction_bottom_at": "zone-boundary point k = (0, 0, 1.5)", "distance_to_the_next_conduction_band_eV": 0.0, "hole_mass_mₑ": 12, "hole_masses_by_direction_mₑ": {"in the ab plane": 12, "along c": 12}, "hole_density_of_states_mass_mₑ": 12, "effective_density_of_valence_states_at_300_K_per_cm3": 9.9e+20, "valence_top_at": "zone-boundary point k = (0, 0, 1.5)", "distance_to_the_next_valence_band_eV": 1.57}, "ground_state": {"method": "r²SCAN", "program": "dft", "energy_above_hull_meV_per_atom": 0, "magnetic_order": "none"}, "notes_on_the_results": {"on_the_method": {"known_error": "We have no test on bands as narrow as its electrons' and holes', whose masses depend strongly on the functional, and whose real carriers often hop as small polarons."}}, "run_times": {"this_property": ["r²SCAN single point with band energies, 5 runs (34 atoms, 25 k-points): from 17 s (bands at 20 k-points) to 2.4 min (bands at 320 k-points) on 16 vCPUs (AMD EPYC), summing to 6.7 min.", "BoltzTraP2, band interpolation and Boltzmann transport (34 atoms, 7 bands, 186 irreducible k-points): 4 s on 4 vCPUs (Intel Xeon).", "Together these used 1.8 vCPU-hours."]}}